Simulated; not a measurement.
{"formula": "Ba2PdAg", "space_group": "P2_1/m", "property": "relaxed structure and formation energy", "method": {"name": "r²SCAN", "program": "dft", "known_error": "On alloys and other crystals with few anions or none in our tests, it missed measured formation enthalpies by 0.05 eV per atom and volumes by 1.5% on average. Its competing phases and elements may have used one too. Put on one zero, their energies agreed within 0.13 meV per atom in nine of ten, but about one magnetic run in fifty ended in another state."}, "notes": ["A learned potential took the relaxation's first steps, and DFT finished it. No distortion of lower symmetry was looked for, except any that an order of spins or orbitals brings, so the crystal may be unstable against one.", "The hull is built from a list of measured and predicted phases of these elements, in the same method. Most of those were relaxed by a learned potential and then loosely by DFT, which in a few left the potential's cell as it was.", "In our tests the cohesive energies of 22 transition metals missed by 0.4 eV per atom on average, and a compound carries its elements' errors in proportion.", "The states at the Fermi level are averaged over about 0.1 eV.", "A label such as Ba1 counts that element's sites, in the structure's order.", "The formation energy is relative to bcc Ba, fcc Pd (ferromagnetic in r²SCAN, unlike the real metal; the moments lower it by about 10 meV per atom) and fcc Ag."], "caution": "Some of these results are doubtful; see the notes after them.", "structure": {"cell": {"a": 6.588, "b": 4.778, "c": 9.062, "beta": 110.4}, "sites": [["Ba", "2e", 0.2228, 0.25, 0.4378], ["Ba", "2e", 0.2317, 0.25, 0.9255], ["Pd", "2e", 0.6312, 0.25, 0.2833], ["Ag", "2e", 0.6408, 0.25, 0.7833]], "relaxed_in": "r²SCAN", "before_relaxation": {"source": "a calculated one from the Open Quantum Materials Database", "space_group": "P2_1/m", "cell": {"a": 6.578, "b": 4.836, "c": 9.086, "beta": 110.62}, "sites": [["Ba", "2e", 0.2207, 0.25, 0.4364], ["Ba", "2e", 0.2307, 0.25, 0.9253], ["Pd", "2e", 0.6323, 0.25, 0.2838], ["Ag", "2e", 0.6413, 0.25, 0.7837]]}}, "values": {"formation_energy_eV_per_atom": -0.426, "energy_above_hull_meV_per_atom": 1, "cohesive_energy_eV_per_atom": 3.19, "band_gap_eV": 0.0, "states_at_fermi_level_per_eV_per_atom": 0.61, "unenhanced_sommerfeld_coefficient_mJ_per_K2_per_mol_of_atoms": 1.45, "density_g_per_cm3": 6.07, "volume_Å3_per_atom": 33.42, "magnetic_order": "none", "dimensions_of_bonding": 3, "is_polar": false, "nearest_neighbours_Å": {"Pd–Ag": 2.92, "Ba–Pd": 3.36}, "neighbours": {"Ba1": "4 Pd (2 at 3.37, 1 at 3.44 and 1 at 3.65 Å), 3 Ag (1 at 3.37 and 2 at 3.43 Å) and 7 Ba at 4.18 to 4.40 Å", "Ba2": "3 Pd (2 at 3.36 and 1 at 3.39 Å), 4 Ag (1 at 3.37, 2 at 3.44 and 1 at 3.65 Å) and 7 Ba at 4.09 to 4.44 Å", "Pd": "2 Ag at 2.92 Å (110° apart) and 7 Ba at 3.36 to 3.65 Å", "Ag": "2 Pd at 2.92 Å (110° apart) and 7 Ba at 3.37 to 3.65 Å"}, "lowest_mixture_of_other_formulas": [{"formula": "BaAg", "space_group": "Pnma", "share_of_atoms": 0.5, "formation_energy_eV_per_atom": -0.267, "structure_is_from": "the Materials Project"}, {"formula": "BaPd", "space_group": "P6_3/mmc", "share_of_atoms": 0.5, "formation_energy_eV_per_atom": -0.589, "structure_is_from": "the Materials Project"}], "energy_above_that_mixture_meV_per_atom": 1}, "notes_on_the_results": {"notes": ["Learned potentials relaxed some other structures of this formula and put them higher, and DFT didn't calculate them, so one may still be lower. The nearest is in space group P4/mmm, and is estimated to lie about 45 meV per atom higher.", "The relaxed crystal is itself among the listed phases, one from OQMD.", "No lower state came from starting with parallel or opposed spins."]}, "run_times": {"relaxation_and_ground_state": ["The learned potential PET-MAD, first guess at the structure, which DFT may not use (8 atoms): 10 s on 4 vCPUs (AMD EPYC).", "r²SCAN single point, 9 runs (8 atoms): from 14 s (36 k-points, spin-polarised) to 37 s (120 k-points, spin-polarised, light settings) on 4 vCPUs (AMD EPYC), summing to 3.4 min.", "r²SCAN single point, 3 runs: from 13 s (8 atoms, 324 k-points) to 17 s (16 atoms, 60 k-points, spin-polarised, light settings) on 16 vCPUs (AMD EPYC), summing to 47 s.", "r²SCAN relaxation (8 atoms, 150 k-points, 5 steps): 15 s on 16 vCPUs (AMD EPYC).", "r²SCAN single point with band energies (8 atoms, 160 k-points, bands at 256 k-points): 17 s on 16 vCPUs (AMD EPYC).", "Together these used 35 vCPU-minutes."]}}